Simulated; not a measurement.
{"formula": "MgRuF6", "space_group": "R-3", "property": "band gap", "method": {"name": "HSE06, without phonons or spin–orbit coupling", "program": "dft", "known_error": "In our one test on a magnet of a 4d or 5d metal HSE06's gap was about 2 eV wider than the measured one, and in 44 magnetic insulators of 3d metals it missed by 0.7 eV on average."}, "notes": ["Whether the gap is direct is judged in the zone of the magnetic cell, which is twice as large as the crystal's primitive cell and folds its bands.", "Excitations within a partly filled d shell can absorb light far below this gap.", "The remaining notes are on the crystal's structure and ground state.", "r²SCAN can choose the wrong magnetic order, or give one to a crystal that really has none."], "caution": "The crystal's structure or ground state is in some doubt; see the notes after the results.", "structure": {"cell": {"a": 5.036, "c": 13.68}, "sites": [["Mg", "3a", 0, 0, 0], ["Ru", "3b", 0, 0, 0.5], ["F", "18f", 0.0075, 0.378, 0.2493]], "relaxed_in": "r²SCAN", "starting_structure": "a calculated one, made by putting other elements into a structure from the Materials Project or the Crystallography Open Database and relaxing it with the learned potential PET-OMat"}, "values": {"band_gap_eV": 2.54, "gap_type": "indirect, but nearly direct", "least_direct_gap_eV": 2.57}, "ground_state": {"method": "r²SCAN", "program": "dft", "energy_above_hull_meV_per_atom": 0, "band_gap_eV": 0.7, "magnetic_order": "antiferromagnetic", "kind_of_order_is_decided_in_this_method": false}, "notes_on_the_results": {"notes": ["The remaining notes are on the crystal's structure and ground state.", "The magnetic order is undecided, since the lowest states are too close to rank with confidence.", "A distortion to a lower symmetry strains the crystal by up to 1.0% and shifts atoms by up to 0.03 Å, which is averaged out in the structure that is given.", "The ground state leaves out spin–orbit coupling, which is strong on Ru, and can change or remove the moments, and with them the order and any gap."]}, "run_times": {"this_property": ["HSE06 single point with band energies (16 atoms, 32 k-points, bands at 2 k-points, spin-polarised): 41 s on 16 vCPUs (AMD EPYC)."]}}